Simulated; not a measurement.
{"formula": "Ca2ZrVO6", "space_group": "P2_1/c", "property": "magnetic ground state among collinear orders", "method": {"name": "r²SCAN+U (U = 1 eV on V)", "program": "dft", "known_error": "On oxides and halides with a U in our tests, it told rightly whether a magnet has a net moment or is an antiferromagnet in 158 of 184, missed measured ordered moments by 0.3 μB on average, and gave an order to 10 of 11 that really have none. Its competing phases and elements may have used one too. Put on one zero, their energies agreed within 0.13 meV per atom in nine of ten, but about one magnetic run in fifty ended in another state."}, "notes": ["The moments are spins alone, and a site's is that within a sphere whose radius is about 0.4 of its atom's shortest bond.", "A U can give moments to a compound with one d electron that really has none, as it does the metal SrVO₃, and VO₂, whose ions really pair."], "caution": "Some of these results are doubtful; see the notes after them.", "values": {"magnetic_order": "ferromagnetic", "kind_of_order_is_decided_in_this_method": true, "net_moment_μB_per_formula_unit": 1.0, "magnetisation_T": 0.098, "site_moments_μB": {"V": 0.8}, "list_of_orders": [{"order": "parallel spins", "energy_meV_per_magnetic_atom": 0}, {"order": "spins opposed in all of the V–V pairs at 5.44 Å, half at 5.52 Å and none at 5.55 Å", "energy_meV_per_magnetic_atom": 2.0}, {"order": "spins opposed in none of the V–V pairs at 5.44 Å, half at 5.52 Å and none at 5.55 Å", "energy_meV_per_magnetic_atom": 3.1}, {"order": "spins opposed in none of the V–V pairs at 5.44 Å, half at 5.52 Å and all at 5.55 Å", "energy_meV_per_magnetic_atom": 3.3}]}, "structure": {"cell": {"a": 5.444, "b": 5.554, "c": 9.528, "beta": 124.72}, "sites": [["Ca", "4e", 0.2596, 0.0469, 0.7493], ["Zr", "2a", 0, 0, 0], ["V", "2d", 0.5, 0, 0.5], ["O", "4e", 0.1685, 0.0284, 0.2569], ["O", "4e", 0.2578, 0.6984, 0.0478], ["O", "4e", 0.3579, 0.2194, 0.0457]], "relaxed_in": "r²SCAN+U (U = 1 eV on V)", "starting_structure": "a calculated one from the Alexandria database"}, "ground_state": {"method": "r²SCAN+U", "program": "dft", "energy_above_hull_meV_per_atom": 26}, "notes_on_the_results": {"notes": ["By their coarse meshes of k-points, the list's energies can be several meV off.", "This is the lowest state found from ten collinear starts. The list's distances and energies, per V, are from rougher runs with fewer k-points, on the structure relaxed from parallel spins. With the full k-points, and relaxed only where that promised a gain, the best other state lies 2.1 meV per V higher. The list leaves out further states, from +3.3 up.", "The electrons with a U may settle in several states, and this is the lowest that a search found in this cell."]}}